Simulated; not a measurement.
{"material": "amorphous SiO₂/largely crystalline HfO₂ with an oxide layer of 75% V and 25% Mg", "family": "dipole layers between amorphous silica and largely crystalline hafnia", "design": {"dopant": "Mg", "codopant": "V", "share": 75}, "added_cations_1e14_per_cm2": {"Mg": 1.81, "V": 5.44}, "method": "Learned potentials made this structure. NEP89 quenched the two films, and PET-MAD relaxed them, and then, with every mass set to 25 u, melted the middle of the stack at 5000 K, held it at 3200 K for 4.5 ps, cooled it to 1400 K in 9 ps and then to 100 K, and relaxed it. r²SCAN at 500 eV (PAW, Γ point, dipole correction) then relaxed it for up to 12 steps, towards 0.12 eV/Å. Atoms tagged 0 stayed where the potentials put them, and those tagged 2 moved as one body. The undoped stacks' and crystalline oxides' values were calculated beforehand in the DFT code, with the same PAW files. A threshold shift is the vacuum step of a blank, which is the same stack with a layer of HfO₂, less this stack's.", "check_against_measurements": "This method missed its check: for six elements, differences between mean shifts were 0.32 V off, where 0.25 was allowed and predicting no change gives 0.44. That supports a large change's direction, and not its size. The other quantities are unchecked. No measured shift was compared for V.", "limits": "There is no silicon channel, gate metal or fixed charge, and the layer was put at the interface by hand. The potentials have no explicit long-range electrostatics. PET-MAD's energies favour large dipoles more than r²SCAN's do, so it probably exaggerates differences between layers. The slab's free faces can set its gap. The melt's height is fixed by an assumed volume for each oxide, which the added thickness mostly repeats.", "note": "This is one small glass. Its step scatters from glass to glass by 0.6 to 1.2 V, depending on the layer, so only the mean of many is a prediction. A state's shares are as the DFT code divides it among the atoms, and another division would give other shares.", "zero_of_the_shifts": "The blank only adds HfO₂ to HfO₂, which should shift nothing, yet its vacuum step lies 0.26 ± 0.05 V from that of the stack with no layer, for an unknown cause. So the zero of these shifts is unsure by about that much, and those from the blank were mostly more negative than the measured ones. This layer's mean shift is negative from the blank and positive from the stack with no layer, so the calculation doesn't show which way it moves a threshold.", "threshold_shift_of_all_cells_V": {"mean": -0.154, "standard_error": 0.07, "cells": 122, "mean_from_the_stack_with_no_layer": 0.121}, "r2SCAN": {"vacuum_step_hafnia_less_silica_eV": -1.193, "slab_gap_eV": 1.698, "highest_filled_state_shares": {"O": 0.94, "Si": 0.0, "Hf": 0.05, "V": 0.0, "Mg": 0.01}, "lowest_empty_state_shares": {"O": 0.24, "Si": 0.01, "Hf": 0.02, "V": 0.73, "Mg": 0.0}, "threshold_shift_V": -0.425, "largest_force_left_eV_per_angstrom": 0.173, "dopants": {"Mg": {"effective_coordination_number": 4.43, "oxygen_bond_angstrom": 2.026, "share_of_its_oxygens_on_Si": 0.43, "share_of_its_oxygens_on_Hf": 0.57}, "V": {"effective_coordination_number": 3.6, "oxygen_bond_angstrom": 1.712, "share_of_its_oxygens_on_Si": 0.33, "share_of_its_oxygens_on_Hf": 0.5}}, "Si_O_Si_bridges": 43, "oxygens_on_one_Si": 10, "O_O_bonds": 0}, "structure_from_the_learned_potentials": {"cell_angstrom": [10.5, 10.5, 30.0], "elements": "O O O O O O Si Si O Si Si O Si Si O O O Si O O O O O Si O Si O O O O O O Si O O Si Si Si O Si O O O O Si O O O Si O O Si Si Si O Si O O O Si O Si O O O Si O O O Si O O O Hf O Hf O O Hf O O O O O Hf Hf O O O O O O Hf O Hf O O O O Hf O O O O O O Hf Hf Hf Hf O O Hf O O O Hf Hf O O O Hf O O O Hf Hf Hf O Hf O O O Hf Hf O O Hf O O O O O Hf V O O V O O O V O O O O O Mg V V V O O Mg O O O O O", "tags": "0100101101011100000011111000011001011101100101010000111000100011111111112112211222121222121121121111222111121211222221222121222221211211121121111111111111111111111111111", "positions_angstrom": [[6.141, 8.973, 7.685], [10.488, 3.473, 12.537], [9.391, 1.949, 9.445], [10.166, 5.298, 6.639], [0.904, 7.76, 10.252], [6.963, 2.756, 8.797], [8.344, 3.224, 9.592], [0.95, 9.776, 13.165], [1.742, 6.793, 5.867], [4.886, 8.726, 10.703], [8.683, 5.002, 7.245], [8.673, 0.299, 11.546], [8.877, 3.543, 12.659], [3.775, 1.479, 15.049], [5.403, 3.307, 6.84], [3.148, 7.397, 8.044], [1.824, 9.548, 8.368], [3.17, 6.574, 6.639], [3.683, 3.306, 8.817], [4.172, 9.455, 9.434], [6.508, 8.592, 10.839], [8.375, 2.182, 13.365], [0.237, 8.397, 12.725], [3.439, 3.294, 10.424], [4.406, 7.144, 10.652], [0.199, 6.823, 6.389], [8.494, 9.266, 6.961], [4.538, 7.1, 5.91], [6.724, 8.22, 5.39], [3.591, 1.763, 10.998], [2.111, 4.342, 15.935], [7.877, 6.436, 7.024], [0.592, 8.653, 8.955], [1.962, 3.852, 10.836], [10.077, 9.801, 9.438], [9.011, 0.403, 9.946], [10.498, 7.342, 11.522], [7.333, 7.333, 11.504], [7.638, 0.006, 9.199], [8.089, 5.13, 15.224], [4.879, 0.412, 15.463], [3.407, 5.007, 6.89], [8.854, 4.558, 8.818], [0.506, 5.881, 11.928], [5.357, 8.448, 6.328], [8.443, 4.742, 13.683], [4.016, 9.436, 6.67], [5.473, 6.094, 19.033], [8.147, 7.855, 6.179], [7.968, 3.675, 6.559], [6.979, 1.038, 6.852], [7.304, 10.127, 7.672], [3.377, 0.527, 12.041], [5.206, 5.723, 10.331], [7.975, 10.334, 14.309], [4.506, 4.257, 7.806], [0.11, 7.644, 7.791], [5.345, 5.358, 8.72], [8.915, 7.383, 11.17], [3.329, 9.028, 8.118], [9.567, 7.525, 5.411], [6.842, 2.643, 7.187], [8.207, 3.589, 11.172], [10.376, 0.437, 13.46], [4.49, 9.82, 11.89], [8.809, 0.641, 13.151], [4.523, 4.385, 10.966], [3.369, 1.161, 13.518], [6.72, 5.978, 10.847], [1.224, 4.454, 12.153], [1.603, 9.483, 14.632], [1.932, 10.271, 11.97], [10.404, 3.56, 24.609], [3.15, 9.267, 19.3], [9.199, 7.745, 19.059], [10.402, 10.25, 23.083], [5.153, 9.132, 22.796], [6.866, 5.093, 20.957], [5.293, 7.283, 20.681], [5.152, 6.41, 22.597], [5.153, 3.88, 22.787], [6.901, 3.561, 24.606], [3.166, 0.111, 20.956], [8.652, 9.135, 22.79], [5.152, 0.768, 20.394], [6.902, 4.999, 23.077], [10.405, 6.366, 24.548], [10.4, 1.117, 24.56], [6.516, 2.365, 20.278], [1.652, 9.13, 22.792], [10.309, 5.463, 20.787], [0.56, 2.942, 17.546], [1.652, 7.658, 24.18], [8.55, 5.4, 18.604], [4.294, 6.521, 17.443], [8.654, 3.885, 22.794], [7.058, 1.35, 16.967], [1.254, 8.125, 19.682], [8.721, 0.057, 18.598], [10.426, 9.455, 19.117], [5.16, 1.159, 22.599], [8.653, 6.413, 22.594], [3.4, 8.806, 24.61], [7.005, 0.037, 21.015], [3.317, 7.694, 20.67], [10.342, 0.696, 16.416], [5.296, 4.029, 20.053], [1.653, 2.411, 24.185], [8.395, 6.449, 20.512], [5.152, 7.659, 24.183], [2.827, 5.959, 18.466], [4.855, 8.136, 14.375], [10.405, 4.997, 23.077], [3.403, 6.364, 24.552], [1.657, 6.408, 22.594], [10.401, 8.808, 24.607], [3.402, 10.244, 23.082], [8.374, 10.242, 16.566], [6.902, 6.367, 24.551], [6.903, 8.808, 24.609], [8.654, 1.165, 22.599], [1.911, 2.022, 20.631], [1.654, 3.878, 22.79], [7.167, 7.832, 20.934], [3.404, 3.558, 24.607], [3.404, 4.996, 23.077], [8.652, 7.663, 24.179], [5.154, 2.413, 24.181], [3.405, 1.116, 24.552], [8.476, 1.242, 20.379], [1.649, 1.158, 22.602], [5.845, 3.657, 18.044], [4.09, 8.428, 17.622], [6.903, 10.251, 23.084], [10.256, 3.96, 19.233], [10.088, 10.299, 20.861], [3.717, 5.178, 20.968], [8.653, 2.412, 24.186], [5.121, 9.154, 19.952], [10.212, 2.476, 20.604], [6.907, 1.118, 24.559], [9.255, 5.971, 16.006], [7.952, 3.741, 16.106], [1.986, 6.162, 20.243], [5.666, 6.7, 14.097], [1.667, 7.28, 16.142], [1.662, 3.906, 19.857], [3.238, 4.516, 14.858], [1.334, 0.904, 19.001], [2.489, 1.455, 16.108], [4.272, 0.507, 18.594], [7.285, 2.939, 17.488], [7.065, 7.396, 13.103], [0.423, 5.838, 18.139], [2.325, 4.573, 13.325], [4.198, 5.836, 15.552], [6.802, 9.18, 16.469], [6.105, 9.613, 14.556], [1.135, 1.42, 17.209], [9.523, 6.542, 17.673], [1.064, 8.736, 16.148], [8.524, 2.769, 18.71], [9.823, 8.562, 16.762], [5.192, 10.058, 17.196], [4.242, 3.045, 15.012], [3.887, 2.559, 20.434], [6.744, 5.969, 15.411], [1.657, 9.563, 17.56], [4.9, 5.709, 13.105]]}, "structure_after_r2SCAN": {"cell_angstrom": [10.5, 10.5, 30.0], "elements": "O O O O O O Si Si O Si Si O Si Si O O O Si O O O O O Si O Si O O O O O O Si O O Si Si Si O Si O O O O Si O O O Si O O Si Si Si O Si O O O Si O Si O O O Si O O O Si O O O Hf O Hf O O Hf O O O O O Hf Hf O O O O O O Hf O Hf O O O O Hf O O O O O O Hf Hf Hf Hf O O Hf O O O Hf Hf O O O Hf O O O Hf Hf Hf O Hf O O O Hf Hf O O Hf O O O O O Hf V O O V O O O V O O O O O Mg V V V O O Mg O O O O O", "tags": "0100101101011100000011111000011001011101100101010000111000100011111111112112211222121222121121121111222111121211222221222121222221211211121121111111111111111111111111111", "positions_angstrom": [[6.141, 8.973, 7.685], [10.478, 3.57, 12.492], [9.391, 1.949, 9.445], [10.166, 5.298, 6.639], [0.915, 7.706, 10.202], [6.963, 2.756, 8.797], [8.343, 3.217, 9.586], [1.159, 9.761, 12.919], [1.742, 6.793, 5.867], [5.009, 8.675, 10.604], [8.683, 5.002, 7.245], [8.757, 0.273, 11.521], [8.876, 3.512, 12.638], [4.27, 1.285, 14.772], [5.403, 3.307, 6.84], [3.148, 7.397, 8.044], [1.824, 9.548, 8.368], [3.17, 6.574, 6.639], [3.683, 3.306, 8.817], [4.172, 9.455, 9.434], [6.634, 8.476, 10.714], [8.553, 2.109, 13.363], [0.206, 8.496, 12.577], [3.479, 3.253, 10.415], [4.462, 7.13, 10.554], [0.199, 6.823, 6.389], [8.494, 9.266, 6.961], [4.538, 7.1, 5.91], [6.724, 8.22, 5.39], [3.735, 1.719, 10.91], [2.455, 3.933, 15.885], [7.877, 6.436, 7.024], [0.592, 8.653, 8.955], [1.988, 3.767, 10.829], [10.077, 9.801, 9.438], [9.022, 0.406, 9.924], [10.567, 7.296, 11.506], [7.392, 7.254, 11.512], [7.638, 0.006, 9.199], [8.175, 4.98, 15.24], [5.474, 0.271, 15.027], [3.407, 5.007, 6.89], [8.854, 4.558, 8.818], [0.752, 5.939, 12.007], [5.357, 8.448, 6.328], [8.318, 4.67, 13.644], [4.016, 9.436, 6.67], [6.183, 5.936, 18.902], [8.147, 7.855, 6.179], [7.968, 3.675, 6.559], [6.979, 1.038, 6.852], [7.304, 10.127, 7.672], [3.565, 0.425, 11.879], [5.23, 5.684, 10.337], [8.487, 10.182, 14.211], [4.506, 4.257, 7.806], [0.11, 7.644, 7.791], [5.345, 5.358, 8.72], [8.978, 7.169, 11.208], [3.329, 9.028, 8.118], [9.567, 7.525, 5.411], [6.842, 2.643, 7.187], [8.176, 3.532, 11.169], [10.74, 0.563, 13.198], [4.726, 9.763, 11.809], [9.13, 0.634, 13.067], [4.544, 4.352, 10.974], [3.517, 0.989, 13.376], [6.73, 5.893, 10.924], [1.301, 4.427, 12.146], [1.917, 9.317, 14.282], [2.15, 10.13, 11.689], [11.057, 3.27, 24.316], [3.717, 9.013, 18.986], [9.788, 7.419, 18.801], [11.055, 9.961, 22.79], [5.805, 8.843, 22.503], [7.556, 4.687, 20.682], [5.911, 7.175, 20.467], [5.804, 6.121, 22.304], [5.806, 3.591, 22.494], [7.553, 3.272, 24.313], [3.824, -0.16, 20.674], [9.305, 8.846, 22.497], [5.763, 0.517, 20.018], [7.555, 4.71, 22.784], [11.058, 6.077, 24.255], [11.053, 0.828, 24.267], [7.124, 2.081, 19.569], [2.304, 8.841, 22.498], [10.932, 5.176, 20.483], [1.212, 2.423, 17.458], [2.304, 7.369, 23.887], [9.115, 5.095, 18.342], [5.096, 6.2, 17.21], [9.306, 3.596, 22.501], [7.526, 1.126, 16.857], [1.874, 7.782, 19.267], [9.336, -0.22, 18.358], [11.015, 9.127, 18.846], [5.813, 0.87, 22.306], [9.305, 6.123, 22.301], [4.052, 8.517, 24.318], [7.618, -0.138, 20.728], [3.908, 7.45, 20.376], [10.902, 0.346, 16.141], [5.856, 3.839, 19.789], [2.305, 2.122, 23.892], [8.99, 6.128, 20.248], [5.804, 7.37, 23.89], [3.583, 5.6, 18.18], [5.048, 8.085, 14.564], [11.057, 4.708, 22.784], [4.056, 6.074, 24.259], [2.31, 6.118, 22.301], [11.053, 8.518, 24.314], [4.055, 9.955, 22.789], [8.85, 10.008, 16.358], [7.554, 6.078, 24.258], [7.555, 8.519, 24.316], [9.306, 0.876, 22.306], [2.555, 1.714, 20.346], [2.307, 3.589, 22.497], [7.818, 7.543, 20.738], [4.056, 3.268, 24.314], [4.056, 4.707, 22.784], [9.304, 7.373, 23.886], [5.807, 2.124, 23.888], [4.058, 0.826, 24.259], [9.152, 0.948, 20.071], [2.301, 0.869, 22.309], [6.186, 3.564, 17.79], [4.659, 8.074, 17.389], [7.555, 9.961, 22.791], [10.902, 3.655, 18.964], [10.695, 9.956, 20.586], [4.323, 4.911, 20.704], [9.306, 2.123, 23.893], [5.745, 8.956, 19.641], [10.912, 2.143, 20.326], [7.56, 0.828, 24.266], [9.462, 5.826, 15.786], [8.197, 3.594, 16.109], [2.639, 5.866, 19.898], [5.658, 6.624, 14.11], [1.967, 7.03, 15.684], [2.307, 3.621, 19.575], [3.455, 4.255, 14.733], [2.002, 0.393, 18.818], [3.126, 1.126, 15.956], [4.81, 0.215, 18.24], [7.684, 2.659, 17.521], [7.104, 7.476, 13.116], [0.976, 5.488, 17.745], [2.438, 4.388, 13.289], [4.39, 5.621, 15.351], [7.292, 8.942, 16.212], [6.67, 9.292, 14.238], [1.75, 0.932, 16.985], [10.048, 6.238, 17.415], [1.449, 8.512, 15.787], [9.198, 2.51, 18.46], [10.277, 8.314, 16.513], [5.583, 9.758, 16.749], [4.606, 2.885, 14.681], [4.534, 2.281, 20.184], [6.827, 5.838, 15.517], [2.217, 9.287, 17.161], [4.823, 6.004, 12.903]]}, "run_times": ["melt and quench of 2 cells with the learned potential PET-MAD, 64 runs (169 atoms): 4,422 to 5,879 s each on 4 vCPUs (AMD EPYC).", "r²SCAN relaxation, 128 runs (169 atoms): 109 to 1,428 s each on 16 vCPUs (AMD EPYC, Intel Xeon).", "HSE06 single point, 4 runs (169 atoms): 686 to 1,022 s each on 16 vCPUs (AMD EPYC)."]}